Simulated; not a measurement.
{"formula": "C20H11NO2", "space_group": "C2/c", "property": "electric field gradients and quadrupole couplings", "method": {"name": "r²SCAN+rVV10", "program": "dft", "known_error": "In our tests on 74 crystals, 83 quadrupole couplings of various elements lay typically 10% from the measured ones, and within 25% four times in five, though small ones can be far off."}, "notes": ["The gradients are for atoms at rest. Vzz is the tensor's principal value of largest size. A coupling is the size of eQVzz/h, for the isotope's tabulated quadrupole moment Q (Stone, IAEA, INDC(NDS)-0833, 2021). A site's number counts its element's sites in the structure's order.", "Our tests had no ²H, and no ¹⁴N in a molecule. Where water or a CH₃, NH₃ or NH₄ group turns, a measured coupling is an average, and can be far smaller.", "The remaining notes are on the crystal's structure and ground state.", "In a crystal of molecules, the gap in r²SCAN+rVV10 was typically 35 to 45% narrower than by G₀W₀ in our tests."], "values": {"sites": {"C1": {"Vzz_1e21_V_per_m2": 2.68, "asymmetry": 0.11}, "C2": {"Vzz_1e21_V_per_m2": -2.91, "asymmetry": 0.26}, "C3": {"Vzz_1e21_V_per_m2": 2.66, "asymmetry": 0.42}, "C4": {"Vzz_1e21_V_per_m2": -3.07, "asymmetry": 0.02}, "C5": {"Vzz_1e21_V_per_m2": 3.81, "asymmetry": 0.11}, "C6": {"Vzz_1e21_V_per_m2": 1.81, "asymmetry": 0.43}, "C7": {"Vzz_1e21_V_per_m2": 3.46, "asymmetry": 0.01}, "C8": {"Vzz_1e21_V_per_m2": 3.34, "asymmetry": 0.19}, "C9": {"Vzz_1e21_V_per_m2": 2.0, "asymmetry": 0.35}, "C10": {"Vzz_1e21_V_per_m2": 2.91, "asymmetry": 0.08}, "C11": {"Vzz_1e21_V_per_m2": 4.19, "asymmetry": 0.21}, "H1": {"Vzz_1e21_V_per_m2": 2.87, "asymmetry": 0.07, "isotope": "2H", "quadrupole_coupling_size_MHz": 0.199, "highest_NQR_line_MHz": 0.152}, "H2": {"Vzz_1e21_V_per_m2": 2.83, "asymmetry": 0.05, "isotope": "2H", "quadrupole_coupling_size_MHz": 0.196, "highest_NQR_line_MHz": 0.149}, "H3": {"Vzz_1e21_V_per_m2": 2.85, "asymmetry": 0.03, "isotope": "2H", "quadrupole_coupling_size_MHz": 0.197, "highest_NQR_line_MHz": 0.149}, "H4": {"Vzz_1e21_V_per_m2": 2.85, "asymmetry": 0.04, "isotope": "2H", "quadrupole_coupling_size_MHz": 0.197, "highest_NQR_line_MHz": 0.149}, "H5": {"Vzz_1e21_V_per_m2": 2.8, "asymmetry": 0.06, "isotope": "2H", "quadrupole_coupling_size_MHz": 0.194, "highest_NQR_line_MHz": 0.148}, "H6": {"Vzz_1e21_V_per_m2": 2.88, "asymmetry": 0.03, "isotope": "2H", "quadrupole_coupling_size_MHz": 0.199, "highest_NQR_line_MHz": 0.151}, "O": {"Vzz_1e21_V_per_m2": -16.6, "asymmetry": 0.04, "isotope": "17O", "quadrupole_coupling_size_MHz": 10.3, "highest_NQR_line_MHz": 3.07}, "N": {"Vzz_1e21_V_per_m2": -7.92, "asymmetry": 0.06, "Vzz_axis": "at 90° to its shortest bond (to C)", "isotope": "14N", "quadrupole_coupling_size_MHz": 3.92, "highest_NQR_line_MHz": 3.0}}}, "structure": {"cell": {"a": 9.021, "b": 13.331, "c": 10.435, "beta": 90.28}, "sites": [["C", "4e", 0, 0.1322, 0.25], ["C", "4e", 0, 0.3432, 0.25], ["C", "8f", 0.0599, 0.4057, 0.8811], ["C", "8f", 0.0932, 0.4976, 0.3372], ["C", "8f", 0.1201, 0.185, 0.2984], ["C", "8f", 0.1212, 0.2895, 0.3014], ["C", "8f", 0.1505, 0.3597, 0.9708], ["C", "8f", 0.1919, 0.0034, 0.5219], ["C", "8f", 0.2174, 0.4477, 0.3886], ["C", "8f", 0.2234, 0.0924, 0.9805], ["C", "8f", 0.247, 0.3421, 0.3593], ["H", "4e", 0, 0.0509, 0.25], ["H", "8f", 0.0375, 0.3657, 0.6513], ["H", "8f", 0.0978, 0.0451, 0.4856], ["H", "8f", 0.1194, 0.2857, 1.0041], ["H", "8f", 0.1515, 0.1294, 0.9115], ["H", "8f", 0.2162, 0.1468, 0.337], ["O", "8f", 0.1359, 0.2, 0.612], ["N", "4e", 0, 0.4471, 0.25]], "relaxed_in": "r²SCAN+rVV10", "starting_structure": "a measured one from the Crystallography Open Database"}, "ground_state": {"method": "r²SCAN+rVV10", "program": "dft", "energy_above_hull_meV_per_atom": 202, "magnetic_order": "none"}, "notes_on_the_results": {"notes": ["By Löwdin's projections, N's p orbital along the axis of Vzz holds 1.53 electrons, and the two across it 1.18 each on average. These counts move charge from anions to cations, so they compare only between sites with like neighbours, and to about 0.03 electron. In our tests such counts followed large changes of a gradient, but not always those of about 10%.", "The remaining notes are on the crystal's structure and ground state.", "Its volume ends 6% smaller than in the measured structure from which it began. The calculation leaves out thermal and zero-point expansion."]}, "run_times": {"this_property": ["r²SCAN+rVV10 single point with electric field gradients (68 atoms, 63 k-points): 22 s on 16 vCPUs (Intel Xeon).", "r²SCAN+rVV10 single point (68 atoms, 63 k-points): 44 s on 16 vCPUs (Intel Xeon).", "Together these used 18 vCPU-minutes."]}}